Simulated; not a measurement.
{"formula": "EuZr(BO3)2", "space_group": "R-3", "property": "Mössbauer parameters", "of": {"nucleus": "151Eu"}, "method": {"name": "r²SCAN", "program": "dft", "known_error": "In our tests its isomer shifts missed 26 measured ones by 1.3 mm/s on average, of a range of 14."}, "notes": ["The parameters are for atoms at rest. Velocities are for the γ ray of 21.54 keV. The coupling is eQVzz, for the ground level's tabulated quadrupole moment Q of +903 mb (Stone, IAEA, INDC(NDS)-0833, 2021).", "The isomer shift is against EuF₃, from the density at the nucleus by a straight line that is fitted to the measured shifts of 26 sites. It spreads the shifts of Eu(II) about half as widely again as they are measured. For Eu(III) it has held only in oxides and a fluoride. Beside Cl and Br, r²SCAN left that ion partly divalent, and its shift 4 mm/s too low. We haven't compared this nucleus's calculated couplings with measured ones.", "Spin–orbit coupling is left out, which can move the gradients at and beside Eu. In our tests it moved some heavy elements' by next to nothing, and Bi's in Bi₂Se₃ by over half.", "The gradients are those of the magnetic state, whose order, uneven filling of the orbitals or slight distortion can give a site a gradient or an asymmetry that the structure's symmetry forbids.", "The line was fitted to shifts from −13.6 to +0.8 mm/s, so one outside that range may be further off.", "The remaining notes are on the crystal's structure and ground state.", "r²SCAN can make the volume of a compound of divalent Eu 5% too small.", "r²SCAN puts europium's filled 4f states too high, so the real gap may be much wider than r²SCAN's.", "r²SCAN can choose the wrong magnetic order, or give one to a crystal that really has none."], "caution": "The crystal's structure or ground state is in some doubt; see the notes after the results.", "structure": {"cell": {"a": 5.043, "c": 16.598}, "sites": [["Eu", "3a", 0, 0, 0], ["Zr", "3b", 0, 0, 0.5], ["B", "6c", 0, 0, 0.2406], ["O", "18f", 0.038, 0.4247, 0.9083]], "relaxed_in": "r²SCAN", "starting_structure": "a calculated one, made by putting other elements into a structure from the Materials Project or the Crystallography Open Database and relaxing it with the learned potential PET-OMat"}, "values": {"sites": {"Eu": {"isomer_shift_mm_per_s": -14.0, "quadrupole_coupling_mm_per_s": -5.18, "Vzz_1e21_V_per_m2": -4.12, "asymmetry": 0, "Vzz_axis": "along c"}}}, "ground_state": {"method": "r²SCAN", "program": "dft", "energy_above_hull_meV_per_atom": 0, "magnetic_order": "ferromagnetic", "kind_of_order_is_decided_in_this_method": false}, "notes_on_the_results": {"notes": ["No hyperfine field is given, since in our tests at Eu and Gd its contact part was 3 to 8 times the whole measured field.", "The remaining notes are on the crystal's structure and ground state.", "The magnetic order is undecided, since the lowest states are too close to rank with confidence.", "The gap depends on the order: in r²SCAN and on the same k-points, another state, with opposed spins and no net moment, has a gap that is 0.06 eV wider."]}, "run_times": {"this_property": ["r²SCAN single point with electric field gradients (10 atoms, 400 k-points, spin-polarised): 18 s on 16 vCPUs (Intel Xeon)."]}}